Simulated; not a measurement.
{"formula": "Cu2ZnSnSe2S2", "space_group": "Fmm2", "property": "spin–orbit splittings at the band edges", "method": {"name": "r²SCAN with spin–orbit coupling", "program": "dft", "known_error": "In our tests on 11 semiconductors with no atom heavier than tellurium, r²SCAN's split-off energies were typically 5% under the measured ones (in Carrier and Wei, arXiv:cond-mat/0403409), while its gaps are usually too narrow, and its spin splittings have had only one test against measurement (Sakano et al., arXiv:1205.3005)."}, "notes": ["The bands, and so the gap, were made self-consistent with spin–orbit coupling, with no atom moved.", "Coordinates of k are in the reciprocal axes of the conventional cell.", "The remaining notes are on the crystal's structure and ground state.", "The ground state's two gaps alone don't show whether spin–orbit coupling has inverted the bands.", "r²SCAN puts Cu's and Ag's filled d levels too high, so such a compound's gap is typically 0.6 to 1.1 eV too narrow, and can close."], "caution": "Some of these results are doubtful; see the notes after them.", "structure": {"cell": {"a": 7.793, "b": 7.878, "c": 11.154}, "sites": [["Cu", "8b", 0.25, 0.25, 0], ["Zn", "4a", 0, 0, 0.2286], ["Sn", "4a", 0, 0, 0.735], ["Se", "8c", 0, 0.2388, 0.3707], ["S", "8d", 0.2447, 0, 0.1038]], "relaxed_in": "r²SCAN", "starting_structure": "a calculated one from the Materials Project"}, "values": {"r²SCAN_gap_without_the_coupling_eV": 0.14, "r²SCAN_gap_with_the_coupling_eV": 0.13, "valence_top_at": "near k = (0, 0.01, 0)", "conduction_bottom_at": "near k = (0, 0.01, 0)", "valence_spin_splitting_meV": 7, "valence_spin_splitting_coefficient_α_eV_Å": 0.61, "conduction_spin_splitting_meV": 16, "conduction_spin_splitting_coefficient_α_eV_Å": 1.0}, "ground_state": {"method": "r²SCAN", "program": "dft", "energy_above_hull_meV_per_atom": 21, "magnetic_order": "none"}, "notes_on_the_results": {"notes": ["r²SCAN's gap with the coupling, 0.13 eV, is well under HSE06's with spin–orbit coupling, 0.81, which can make the spin splittings many times too large.", "Without the coupling, the valence edge at Γ has three levels within 202 meV. With it, the second pair of levels there lies 80 meV lower than the first, and the third 213 meV lower. The closest fit to one threefold level has a split-off energy of 61 meV, with the reverse of the coupling's sign in p orbitals. That doesn't count as a value, since unrelated levels can fit an energy so far under their spread by chance.", "Without the coupling, the conduction edge isn't a threefold level that lies clear of the other bands, so it gets no split-off energy.", "Spins at the valence edge: the band's two branches lie 7.0 meV apart. The edge lies 0.017 Å⁻¹ from Γ, where time reversal makes them meet, and 1.8 meV higher than the band there. Near Γ they part by 2αk, with a linear coefficient α of 0.61 eV Å along [1 0 0], 0.24 along [0 1 0], and next to nothing at right angles to both. The spins mix Rashba's pattern with Dresselhaus's. Their component along any one axis makes up at most 88% of their squared length, with each direction of k weighted by its splitting squared. By the same measure, Rashba's pattern makes up 82%.", "Spins at the conduction edge: the band's two branches lie 16 meV apart. The edge lies 0.008 Å⁻¹ from Γ, where time reversal makes them meet, and 4.0 meV lower than the band there. Near Γ they part by 2αk, with a linear coefficient α of 1.02 eV Å along [0 1 0], 0.61 along [1 0 0], and next to nothing at right angles to both. The spins circle round the point at right angles to k, in Rashba's pattern. Their component along any one axis makes up at most 74% of their squared length, with each direction of k weighted by its splitting squared. By the same measure, Rashba's pattern makes up 94%."]}, "run_times": {"this_property": ["r²SCAN+SOC single point with band energies (8 atoms, 96 k-points, with a search for the band edges over many further k-points): 92 s on 16 vCPUs (AMD EPYC)."]}}